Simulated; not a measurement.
{"formula": "KTlRuCl6", "space_group": "C2", "property": "Mössbauer parameters", "of": {"nucleus": "99Ru"}, "method": {"name": "r²SCAN+rVV10", "program": "dft", "known_error": "In our tests its isomer shifts missed 11 measured ones by 0.06 mm/s on average, of a range of 1.9."}, "notes": ["The parameters are for atoms at rest. Velocities are for the γ ray of 89.4 keV. The coupling is eQVzz, for the excited level's tabulated quadrupole moment Q of +231 mb (Stone, IAEA, INDC(NDS)-0833, 2021).", "The hyperfine field rests on the calculated magnetic order, leaves out its orbital and dipolar parts, which can be as large, and isn't given as a value. In our tests on two oxides, with parallel spins, it was 0.9 and 2.9 times the measured one.", "The isomer shift is against Ru metal, from the density at the nucleus by a straight line that is fitted to the measured shifts of 11 sites. Four of those are complex ions, which we calculated in salts of our own choice. We haven't compared this nucleus's calculated couplings with measured ones.", "Spin–orbit coupling is left out, which can move the gradients at and beside Tl. In our tests it moved some heavy elements' by next to nothing, and Bi's in Bi₂Se₃ by over half.", "The gradients are those of the magnetic state, whose order, uneven filling of the orbitals or slight distortion can give a site a gradient or an asymmetry that the structure's symmetry forbids.", "The gradient at Ru depends on how its open d shell is filled, which spin–orbit coupling, left out here, can change. In our tests on four salts of Fe with nearly degenerate d orbitals, the splittings were mostly 1.6 to 3 times too large.", "Where the asymmetry is near 1, the signs and Vzz's axis say little.", "The remaining notes are on the crystal's structure and ground state.", "Without a U, the gap in r²SCAN+rVV10 of a compound with moments on an open d shell can be several times too narrow.", "The magnetic orders were compared without spin–orbit coupling, which is strong on Ru, and can change which is lowest.", "r²SCAN+rVV10 can choose the wrong magnetic order, or give one to a crystal that really has none."], "caution": "The crystal's structure or ground state is in some doubt; see the notes after the results.", "values": {"sites": {"Ru": {"isomer_shift_mm_per_s": -0.41, "quadrupole_coupling_mm_per_s": 1.45, "Vzz_1e21_V_per_m2": 18.8, "asymmetry": 0.83, "Vzz_axis": "at 70° to its shortest bond (to Cl)", "contact_hyperfine_field_T": null}}}, "structure": {"cell": {"a": 8.097, "b": 10.029, "c": 6.699, "beta": 101.46}, "sites": [["K", "2a", 0, 0, 0], ["Tl", "2b", 0, 0.312, 0.5], ["Ru", "2a", 0, 0.5667, 0], ["Cl", "4c", 0.1537, 0.5673, 0.7382], ["Cl", "4c", 0.1744, 0.7288, 0.1819], ["Cl", "4c", 0.1798, 0.4034, 0.1739]], "relaxed_in": "r²SCAN+rVV10", "starting_structure": "a calculated one from the Alexandria database"}, "ground_state": {"method": "r²SCAN+rVV10", "program": "dft", "energy_above_hull_meV_per_atom": 100, "magnetic_order": "antiferromagnetic"}, "notes_on_the_results": {"notes": ["At Ru the calculation gives a contact hyperfine field of size 31.2 T.", "By Löwdin's projections, Ru's d orbitals hold 6.57 electrons, and dxy + dx²−y² − (dxz + dyz)/2 − dz² is +0.53, with z along the axis of Vzz. These counts move charge from anions to cations, so they compare only between sites with like neighbours, and to about 0.03 electron. A positive imbalance makes Vzz more positive, but uneven p orbitals, which aren't counted, often outweigh it.", "The remaining notes are on the crystal's structure and ground state.", "The crystal's relaxation began in space group P312 with 9 atoms in the primitive cell, and didn't keep that symmetry."]}, "run_times": {"this_property": ["r²SCAN+rVV10 single point with electric field gradients (18 atoms, 80 k-points, spin-polarised): 1.7 min on 16 vCPUs (Intel Xeon).", "r²SCAN+rVV10 single point (18 atoms, 80 k-points, spin-polarised): 1.8 min on 16 vCPUs (Intel Xeon).", "Together these used 55 vCPU-minutes."]}}